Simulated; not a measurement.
{"formula": "CsGdHgSe3", "space_group": "Cmcm", "property": "the gap and the moments in a hybrid functional", "method": {"name": "a hybrid functional, starting from the crystal as relaxed in r²SCAN+rVV10", "program": "dft", "settings": {"hybrid": "r2SCAN0"}, "run_in": "r²SCAN0", "as_run": ["The DFT code calculated the crystal as relaxed in r²SCAN+rVV10, with no atom moved and in its magnetic order, in r²SCAN0, which has 25% exact exchange at every range, with the rest of exchange and correlation from r²SCAN."], "in_general": "Bands and any moments are made self-consistent in the hybrid from the ground state's magnetic order, with atoms held and without spin–orbit coupling. The less a crystal screens, the more exact exchange it needs. In our tests against 125 nonmagnetic solids' measured gaps, HSE06 was mostly nearer where PBE0 gave under 5 eV, which averaged 0.5 too wide. PBE0 was nearer above. Beyond 6.5 eV both fell short. The DFT code gives the levels and the moments, and our own scripts find the band edges among them."}, "notes": ["The DFT code calculated the crystal as relaxed in r²SCAN+rVV10, with no atom moved and in its magnetic order, in r²SCAN0, which has 25% exact exchange at every range, with the rest of exchange and correlation from r²SCAN."], "values": {"band_gap_by_r²SCAN0_in_eV": 3.23}, "structure": {"cell": {"a": 4.27, "b": 15.812, "c": 11.096}, "sites": [["Cs", "4c", 0, 0.2564, 0.25], ["Gd", "4a", 0, 0, 0], ["Hg", "4c", 0, 0.5479, 0.25], ["Se", "4c", 0, 0.9395, 0.25], ["Se", "8f", 0, 0.3768, 0.5421]], "relaxed_in": "r²SCAN+rVV10", "starting_structure": "a measured one from the Crystallography Open Database"}, "notes_on_the_results": {"notes": ["Band gap (r²SCAN0): 3.23 eV, direct. That is in the zone of the magnetic cell, which is twice as large as the crystal's primitive cell and folds its bands. r²SCAN+rVV10's own gap is 1.85 eV, and direct.", "Moments in r²SCAN0: Gd 7.03 (6.99 before) μB, with a net moment of 0.00 μB per formula unit."]}, "run_times": {"this_calculation": ["r²SCAN0 single point with band energies (24 atoms, 12 k-points, bands at 6 k-points, spin-polarised): 2.1 min on 32 vCPUs (Intel Xeon)."]}}